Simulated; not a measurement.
{"formula": "MgMnSe2", "space_group": "Pna2_1", "property": "refractive index and optical absorption", "method": {"name": "r²SCAN+rVV10 by independent particles, moved to HSE06's gap, without excitons, local fields, phonons or spin–orbit coupling", "program": "dft", "known_error": "We have no test on magnets, and in our tests on 54 other crystals with direct gaps over 1.2 eV, it missed the refractive index measured below the gap by 3% on average."}, "notes": ["In a magnet one shift for all transitions is crude, and those within an ion's own shell, which colour many such crystals, are missing.", "The onsets share the error of HSE06's gap. In our tests on eight chalcogenides of divalent manganese, HSE06 missed the measured gap by 0.3 eV on average, and was about 1 eV too narrow in the one oxide.", "The remaining notes are on the crystal's structure and ground state.", "Without a U, the gap in r²SCAN+rVV10 of a compound with moments on an open d shell can be several times too narrow.", "r²SCAN+rVV10 can choose the wrong magnetic order, or give one to a crystal that really has none."], "values": {"refractive_index_at_long_wavelengths": 2.23, "electronic_permittivity": 4.97, "refractive_index_at_589_nm": 2.35, "refractive_index_at_589_nm_by_polarisation": {"along a": 2.35, "along b": 2.33, "along c": 2.37}, "birefringence_at_long_wavelengths": 0.027, "birefringence_at_589_nm": 0.036, "abbe_number": 14, "onset_of_direct_absorption_at_1_per_μm_eV": 3.59, "onset_above_band_gap_eV": 0.06, "onset_of_direct_absorption_at_10_per_μm_eV": 3.9, "direct_absorption_at_589_nm_per_μm": 0, "efficiency_of_an_ideal_solar_cell_0.5_μm_thick_by_direct_absorption_percent": 0.9}, "structure": {"cell": {"a": 7.206, "b": 8.333, "c": 6.767}, "sites": [["Mg", "4a", 0.0847, 0.1244, 0], ["Mn", "4a", 0.082, 0.6255, -0.001], ["Se", "4a", 0.0801, 0.6227, 0.6258], ["Se", "4a", 0.0864, 0.1274, 0.6199]], "relaxed_in": "r²SCAN+rVV10", "starting_structure": "a guess, made by putting other elements into another crystal's structure, and relaxing or resizing it with learned potentials"}, "ground_state": {"method": "r²SCAN+rVV10", "program": "dft", "energy_above_hull_meV_per_atom": 28, "magnetic_order": "antiferromagnetic"}, "notes_on_the_results": {"notes": ["Every transition is moved up by 0.59 eV, which makes the least direct gap 3.54 eV, as in HSE06. That is also its band gap, to within 0.02 eV.", "The transition across r²SCAN+rVV10's least direct gap, at Γ, is allowed: its Kane energy 2|p|²/m is 2.43 eV, as a mean over polarisations (0.00 along a, 7.3 along b and 0.00 along c). Another strong transition lies only 0.10 eV higher, and isn't counted.", "Some polarisation reaches 1 per μm at 3.54 eV, and at 3.64 eV all of them do, a spread of 0.10 eV. By axis, it is first reached at 3.64 eV along a, 3.54 eV along b and 3.64 eV along c.", "Up to 11 eV, the mean ε₂, smoothed by 0.1 eV, has peaks of 6.8 at 4.2 eV, 6.6 at 5.5 eV and 8.2 at 7.5 eV."]}, "run_times": {"this_property": ["HSE06 single point with band energies (16 atoms, 3×3×3 k-mesh, bands at 8 k-points, spin-polarised): 87 s on 16 vCPUs (Intel Xeon).", "r²SCAN+rVV10 single point with independent-particle optics (16 atoms, 96 k-points, 48-point k-mesh for the optics, 208 bands, k·p interpolation between the k-points, spin-polarised): 2.0 min on 16 vCPUs (Intel Xeon).", "r²SCAN+rVV10 single point with independent-particle optics (16 atoms, 96 k-points, 1 k-point for the optics, 53 empty bands, spin-polarised): 2.6 min on 16 vCPUs (Intel Xeon).", "Together these used 96 vCPU-minutes."]}}